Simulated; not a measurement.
{"material": "Pd₃Pb on GaN(0001)", "family": "contacts to nitride semiconductors", "design": {"semiconductor": "GaN", "face": "(0001)", "contact": "Pd3Pb"}, "name": "Pd₃Pb on GaN(0001)", "semiconductor": "GaN", "semiconductor_face": "(0001)", "contact": "Pd3Pb", "contact_structure": "relaxed from COD 1538795", "contact_space_group": "Pm-3m", "spin": "none, so any magnetic order is left out", "terminating_element": null, "segregated_element": null, "method": "Periodic cells of alternating semiconductor and contact, each with two interfaces and its own orientation of the contact, which takes the strain. The learned potential PET-MAD chose each cell's endings and arrangement. Our DFT code then relaxed all but the semiconductor's middle in r²SCAN (PAW, 480 eV). A barrier joins r²SCAN's Fermi level to the bulk's HSE06 band edges through the electrostatic potential in that middle, with spin–orbit coupling in the valence edge. It is the named face's, and the interface energy is the mean of that face's and the opposite one's. The interface energy is against the bulk semiconductor and the strained contact, whose strain energy is the learned potential's, at the chemical potentials given, which are in the middle of any range that is left free, and against the pure element for any added atoms. That with no reservoir has each cell at the potentials that favour it least, of those that the two crystals allow. A relaxation has settled once its forces are under 0.12 eV/Å and the next step promises under 0.03 eV, or once they are under 0.35 eV/Å and two steps have gained under 0.03 eV.", "check_against_measurements": {"summary": "This method failed its comparison with measurements on such contacts. Against published electron barriers of 13 contacts on GaN and AlN, it was 1.16 eV off (root mean square), though studies of n-type and p-type layers differ by more than that among themselves. Within one study, the difference between two contacts was 1.00 eV off, which is worse than the 0.42 eV of predicting none. AlGaN₂, BN, most compounds and interface energies are unchecked. That comparison came before the search was made to favour stoichiometric faces, and a rerun of most of its cases was still worse than predicting none. The calculated gaps of GaN and AlN are 3.15 and 5.61 eV, against a measured 3.43 (Liu et al., MRS Proceedings) and 6.02 (Physical Review B 82, 075208, 2010). So these values are this method's, and aren't known to be a real contact's.", "properties": {}}, "notes": ["with one cell, the barrier is that of the arrangement found, and another search could give a different one", "on this polar face the barrier is rough, as the potential's slope in the semiconductor's middle is followed in a straight line to the face", "every interface is clean and at 0 K; the search lets the outer 3 to 4 Å of each crystal mix, which for a reactive metal can take up most or all of the contact, as that may be only 11 Å thick", "the search is short and can miss the lowest arrangement, and the barriers have no image lowering or band bending", "the k-mesh is shifted to leave out the zone's centre, so states at a band's very edge aren't sampled; a negative barrier means that the Fermi level lies in the band, and its size is rough", "VASP supplied the band edges' small steps from the k-mesh to the true extrema, and the spin–orbit shift", "in choosing the cells, any more or less N than a stoichiometric face has was priced at whichever end of the semiconductor's range of chemical potentials favours it least", "the search could add or remove outer atoms, so the element that meets the contact needn't be the one that usually ends this face"], "electron_barrier_eV": 1.19, "hole_barrier_eV": 1.96, "hse06_band_gap_eV": 3.15, "interface_energy_J_per_m2": 0.93, "interface_energy_with_no_reservoir_J_per_m2": 1.39, "values_are": "means over the cells", "cells_without_a_result": 0, "barrier_standard_error_eV": 0.27, "barrier_standard_error_is": "from the 0.27 eV by which such a contact's cells usually scatter", "chemical_potentials_against_the_elements_eV": {"Ga": -0.65, "N": -0.65, "Pd": -0.22, "Pb": -0.65}, "cells": [{"contact_face": "(111)", "contact_strains_percent": [-4.1, -4.1], "area_angstrom2": 26.4, "formula": "Ga26N24Pb6Pd19", "electron_barrier_eV": 1.19, "hole_barrier_eV": 1.96, "interface_energy_J_per_m2": 0.93, "rough_electron_barrier_at_the_opposite_face_eV": 1.05, "k_mesh": [6, 6, 1], "largest_force_eV_per_angstrom": 0.073, "relaxation_settled": true, "thickest_mixed_layer_angstrom": 0.0, "contact_atoms": 25, "contact_atoms_over_3.6_angstrom_from_the_semiconductors": 17, "structure_from_the_learned_potential": {"lattice_angstrom": [[0.0, 5.523, 0.0], [-4.783, -2.761, 0.0], [-0.037, -1.502, 37.832]], "species": ["Pd", "Pd", "Pd", "Pb", "Pb", "Pd", "Pd", "Pd", "Ga", "Pd", "Ga", "N", "N", "N", "Ga", "Ga", "Ga", "N", "N", "N", "Ga", "Ga", "Ga", "N", "N", "N", "Ga", "Ga", "Ga", "N", "N", "N", "Ga", "Ga", "Ga", "N", "N", "N", "Ga", "Ga", "Ga", "N", "N", "N", "Ga", "Ga", "Ga", "N", "N", "N", "Ga", "Ga", "Ga", "N", "N", "N", "Ga", "Ga", "Ga", "Pd", "Pd", "Pd", "Pb", "Pb", "Pd", "Pd", "Pd", "Pd", "Pb", "Pd", "Pd", "Pd", "Pb", "Pd", "Pd"], "cartesian_positions_angstrom": [[-3.965, 2.905, -14.76], [-3.962, 0.113, -14.757], [-1.546, 1.513, -14.737], [-1.56, 4.272, -14.642], [-3.186, 1.498, -12.536], [-3.204, -1.195, -12.116], [-0.778, 0.202, -11.98], [-0.804, 2.94, -11.954], [-1.605, 4.38, -10.056], [-3.184, 2.352, -10.067], [-4.765, -1.159, -10.032], [-1.584, 4.598, -8.131], [-0.004, 1.836, -8.116], [-3.185, 1.843, -8.003], [-3.184, 0.01, -7.486], [-1.598, 2.751, -7.444], [-4.773, 2.747, -7.442], [-3.186, -0.009, -5.526], [-0.009, 0.005, -5.5], [-1.583, 2.768, -5.5], [0.006, 1.844, -4.862], [-1.597, -0.917, -4.86], [-3.186, 1.838, -4.876], [0.0, 1.841, -2.917], [-1.594, -0.92, -2.917], [-3.188, 1.841, -2.917], [-3.188, 0.0, -2.277], [0.0, 0.0, -2.277], [-1.594, 2.761, -2.277], [-3.188, 0.0, -0.32], [0.0, 0.0, -0.32], [-1.594, 2.761, -0.32], [0.0, 1.841, 0.32], [-1.594, -0.92, 0.32], [-3.188, 1.841, 0.32], [0.0, 1.841, 2.277], [-1.594, -0.92, 2.277], [-3.188, 1.841, 2.277], [-3.188, 0.0, 2.917], [0.0, 0.0, 2.917], [-1.594, 2.761, 2.917], [-3.19, -0.001, 4.878], [-0.001, -0.001, 4.871], [-1.596, 2.761, 4.879], [-0.001, 1.836, 5.504], [-1.591, -0.918, 5.504], [-3.194, 1.842, 5.504], [-3.201, 1.844, 7.467], [-1.589, -0.915, 7.467], [-0.002, 1.83, 7.467], [-1.597, 2.761, 8.066], [-3.191, -0.001, 8.074], [-0.003, -0.0, 8.127], [-1.599, 2.76, 10.014], [-3.193, -0.001, 10.03], [-0.005, -0.002, 10.132], [-1.632, 4.574, 10.713], [-0.012, 1.882, 10.712], [-3.153, 1.825, 10.712], [-2.352, -1.334, 13.113], [-4.766, -0.06, 13.112], [-2.456, 1.395, 13.11], [-0.004, 0.0, 13.379], [-1.597, 2.757, 15.671], [-3.997, 1.366, 15.742], [-3.973, -1.384, 15.741], [-1.603, 0.011, 15.744], [-0.804, 4.134, 18.178], [-3.192, -0.005, 18.214], [-0.802, 1.382, 18.177], [-3.186, 2.756, 18.179], [-2.392, 1.381, 20.654], [-0.004, -0.004, 20.59], [-2.391, -1.387, 20.656], [-0.008, 2.757, 20.654]]}, "structure_relaxed_in_r2scan": {"lattice_angstrom": [[0.0, 5.523, 0.0], [-4.783, -2.761, 0.0], [-0.052, -1.569, 37.829]], "species": ["Pd", "Pd", "Pd", "Pb", "Pb", "Pd", "Pd", "Pd", "Ga", "Pd", "Ga", "N", "N", "N", "Ga", "Ga", "Ga", "N", "N", "N", "Ga", "Ga", "Ga", "N", "N", "N", "Ga", "Ga", "Ga", "N", "N", "N", "Ga", "Ga", "Ga", "N", "N", "N", "Ga", "Ga", "Ga", "N", "N", "N", "Ga", "Ga", "Ga", "N", "N", "N", "Ga", "Ga", "Ga", "N", "N", "N", "Ga", "Ga", "Ga", "Pd", "Pd", "Pd", "Pb", "Pb", "Pd", "Pd", "Pd", "Pd", "Pb", "Pd", "Pd", "Pd", "Pb", "Pd", "Pd"], "cartesian_positions_angstrom": [[-3.972, 2.941, -14.749], [-3.971, 0.133, -14.79], [-1.545, 1.543, -14.74], [-1.562, 4.302, -14.659], [-3.201, 1.479, -12.571], [-3.219, -1.202, -12.085], [-0.784, 0.189, -11.961], [-0.81, 2.915, -11.959], [-1.605, 4.363, -10.057], [-3.173, 2.324, -10.084], [-4.781, -1.183, -10.015], [-1.584, 4.595, -8.136], [-0.007, 1.833, -8.107], [-3.187, 1.845, -8.015], [-3.184, 0.009, -7.491], [-1.603, 2.748, -7.448], [-4.773, 2.742, -7.445], [-3.186, -0.009, -5.525], [-0.01, 0.002, -5.498], [-1.585, 2.766, -5.499], [0.004, 1.842, -4.866], [-1.598, -0.919, -4.862], [-3.188, 1.836, -4.878], [0.0, 1.841, -2.917], [-1.594, -0.92, -2.917], [-3.188, 1.841, -2.917], [-3.188, 0.0, -2.277], [0.0, 0.0, -2.277], [-1.594, 2.761, -2.277], [-3.188, 0.0, -0.32], [0.0, 0.0, -0.32], [-1.594, 2.761, -0.32], [0.0, 1.841, 0.32], [-1.594, -0.92, 0.32], [-3.188, 1.841, 0.32], [0.0, 1.841, 2.277], [-1.594, -0.92, 2.277], [-3.188, 1.841, 2.277], [-3.188, 0.0, 2.917], [0.0, 0.0, 2.917], [-1.594, 2.761, 2.917], [-3.191, 0.002, 4.873], [-0.002, 0.002, 4.863], [-1.597, 2.763, 4.873], [-0.003, 1.836, 5.504], [-1.591, -0.915, 5.504], [-3.197, 1.846, 5.505], [-3.205, 1.851, 7.459], [-1.588, -0.91, 7.458], [-0.005, 1.832, 7.458], [-1.599, 2.766, 8.07], [-3.194, 0.003, 8.072], [-0.006, 0.005, 8.139], [-1.602, 2.771, 10.007], [-3.198, 0.006, 10.012], [-0.009, 0.009, 10.14], [-1.646, 4.583, 10.734], [-0.014, 1.903, 10.732], [-3.153, 1.826, 10.713], [-2.325, -1.311, 13.135], [-4.728, -0.049, 13.128], [-2.434, 1.403, 13.097], [0.028, 0.017, 13.403], [-1.592, 2.746, 15.636], [-3.99, 1.357, 15.768], [-3.97, -1.397, 15.796], [-1.597, -0.002, 15.768], [-0.808, 4.119, 18.18], [-3.187, -0.008, 18.225], [-0.802, 1.38, 18.196], [-3.179, 2.745, 18.2], [-2.399, 1.367, 20.688], [-0.012, -0.021, 20.548], [-2.398, -1.399, 20.67], [-0.012, 2.745, 20.666]]}}], "notes_on_the_results": {"notes": ["the search could add or remove atoms at the chemical potentials given, as if from a reservoir, and the interface energy includes what that gained; had the two crystals been their only source, with pure elements left over, the same cells would give 1.39 J/m², or less if those elements reacted in turn"]}, "run_times": ["structure search with the learned potential PET-MAD (75 atoms): 360 s on 16 vCPUs (AMD EPYC).", "r²SCAN relaxation in our DFT code (75 atoms): 322 s on 16 vCPUs (Intel Xeon).", "r²SCAN single point in our DFT code (75 atoms): 382 s on 16 vCPUs (Intel Xeon)."]}